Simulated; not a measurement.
{"formula": "Sr2In2O5", "space_group": "Ima2", "property": "Seebeck coefficient against doping and temperature", "of": {"carriers": "electrons"}, "method": {"name": "Boltzmann equation at a constant relaxation time, on HSE06's bands with spin–orbit coupling, as our own script fitted them to its levels and r²SCAN's", "program": "The DFT code and BoltzTraP2 26.3.1"}, "notes": ["BoltzTraP2 interpolated the bands from 157 k-points that symmetry leaves distinct, and misses further points near the edges by about 1 meV.", "Each mass is that of one parabolic band with as many electrons and the same conductivity or Seebeck coefficient.", "The values without an axis are for grains of all orientations side by side.", "While one sign of carrier conducts, the coefficient depends on how the relaxation time changes with energy, and not on its length. The second set of values has scattering in proportion to the density of states, which in doped crystals missed measurements by more, nearly always falling short, and sometimes had the wrong sign.", "The highest power factor is sought among the dopings of 10¹⁷ to 10²¹ per cm³ that give the coefficient the carriers' own sign, and leave the Fermi level within 0.5 eV of the gap.", "Doping only moves the Fermi level in the static crystal's bands, which is crude at 10²¹ per cm³. Phonon drag and polarons are left out, and whether the crystal can be so doped or so heated isn't calculated.", "The remaining notes are on the crystal's structure and ground state.", "The gap of an oxide of Zn, Cd, In or tetravalent Sn in r²SCAN is often half the real one."], "caution": "Some of these results are doubtful; see the notes after them.", "values": {"net_doping_per_cm3": [1e+18, 1e+19, 1e+20, 1e+21], "seebeck_coefficient_microvolt_per_K": {"300 K": [-350, -166, -47, null], "600 K": [-441, -248, -90, null], "900 K": [-494, -299, -126, null]}, "seebeck_coefficient_with_scattering_by_density_of_states_microvolt_per_K": {"300 K": [-301, -126, -26, null], "600 K": [-391, -200, -55, null], "900 K": [-442, -248, -83, null]}, "seebeck_coefficient_by_axis_microvolt_per_K": {"a": {"300 K": [-350, -166, -46, null], "600 K": [-440, -247, -89, null], "900 K": [-494, -298, -125, null]}, "b": {"300 K": [-350, -166, -47, null], "600 K": [-440, -247, -90, null], "900 K": [-494, -299, -126, null]}, "c": {"300 K": [-351, -166, -47, null], "600 K": [-441, -248, -91, null], "900 K": [-496, -300, -127, null]}}, "conductivity_over_relaxation_time_1e18_per_ohm_m_s": {"300 K": [0.084, 0.83, 7.6, null], "600 K": [0.081, 0.8, 7.5, null], "900 K": [0.078, 0.77, 7.3, null]}, "conductivity_over_relaxation_time_by_axis_1e18_per_ohm_m_s": {"a": {"300 K": [0.086, 0.85, 7.8, null], "600 K": [0.083, 0.82, 7.6, null], "900 K": [0.079, 0.79, 7.4, null]}, "b": {"300 K": [0.081, 0.8, 7.3, null], "600 K": [0.078, 0.77, 7.2, null], "900 K": [0.075, 0.74, 7.0, null]}, "c": {"300 K": [0.085, 0.84, 7.8, null], "600 K": [0.082, 0.82, 7.7, null], "900 K": [0.08, 0.79, 7.5, null]}}, "fermi_level_above_the_conduction_band_bottom_eV": {"300 K": [-0.04, 0.04, 0.22, null], "600 K": [-0.14, 0.0, 0.21, null], "900 K": [-0.25, -0.06, 0.19, null]}, "conductivity_mass_in_electron_masses": {"300 K": [0.34, 0.34, 0.37, null], "600 K": [0.35, 0.35, 0.38, null], "900 K": [0.36, 0.36, 0.39, null]}, "seebeck_mass_in_electron_masses": {"300 K": [0.33, 0.33, 0.34, null], "600 K": [0.33, 0.33, 0.34, null], "900 K": [0.34, 0.34, 0.34, null]}, "highest_power_factor_over_relaxation_time_1e10_W_per_m_K2_s": {"300 K": 2.4, "600 K": 6.5, "900 K": 12}, "doping_at_that_power_factor_per_cm3": {"300 K": 2e+19, "600 K": 5e+19, "900 K": 9e+19}, "seebeck_coefficient_at_that_power_factor_microvolt_per_K": {"300 K": -134, "600 K": -134, "900 K": -136}, "gap_of_these_bands_eV": 2.31}, "structure": {"cell": {"a": 15.862, "b": 6.066, "c": 5.837}, "sites": [["Sr", "8c", 0.107, 0.025, 0], ["In", "4a", 0, 0, 0.4866], ["In", "4b", 0.25, 0.5634, 0.028], ["O", "4b", 0.25, 0.6178, 0.3858], ["O", "8c", 0.0161, 0.7442, 0.2403], ["O", "8c", 0.1385, 0.0782, 0.4436]], "relaxed_in": "r²SCAN", "starting_structure": "a measured one from the Crystallography Open Database"}, "ground_state": {"method": "r²SCAN", "program": "dft", "energy_above_hull_meV_per_atom": 46, "magnetic_order": "none"}, "notes_on_the_results": {"notes": ["The bands are r²SCAN's, corrected by a fit to HSE06's own levels at 36 k-points. Near the edges the fit misses a point that is left out of it by about 1 meV, on average.", "The bands have a gap of 2.31 eV, against a gap of 1.47 eV in r²SCAN with spin–orbit coupling.", "Within 0.3 eV of their bottom, the conduction bands have minima at Γ (one valley).", "A null Seebeck coefficient at one doping is where the Fermi level would lie over 0.5 eV beyond the gap, which wasn't calculated."], "on_the_method": {"known_error": "In our only tests with gaps over 1 eV in r²SCAN, on three oxides and TiCoSb, whose gaps reach 2.2 eV, it fell short of all 14 measured coefficients, typically by a third."}}, "run_times": {"this_property": ["r²SCAN+SOC single point with band energies, 4 runs (18 atoms, 32 k-points): from 19 s (bands at 6 k-points) to 82 s (bands at 86 k-points) on 16 vCPUs (AMD EPYC), summing to 3.2 min.", "Gaussian-process model of a hybrid's correction to the bands, 3 runs: 1 to 2 s each on 4 vCPUs (AMD EPYC), summing to 5 s.", "HSE06+SOC single point with band energies, 3 runs (18 atoms, 16 k-points, light settings): from 4.6 min (bands at 9 k-points) to 5.5 min (bands at 12 k-points) on 16 vCPUs (AMD EPYC), summing to 15 min.", "BoltzTraP2, band interpolation and Boltzmann transport (18 atoms, 10 bands, 157 irreducible k-points): 6 s on 4 vCPUs (AMD EPYC).", "BoltzTraP2, band interpolation and search for valleys (18 atoms, 10 bands, 157 irreducible k-points): 3 s on 4 vCPUs (AMD EPYC).", "Together these used 4.8 vCPU-hours."]}}